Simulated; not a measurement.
{"formula": "La3B2N4", "space_group": "Immm", "property": "surface energy and work function", "of": {"face": "(1 0 0)", "termination": "La3B2N4, with La3B2N4 at 1.82 Å beneath it as cut"}, "method": {"name": "r²SCAN on a slab", "program": "dft", "known_error": "In our r²SCAN tests, work functions were 0.2 eV too low on average and up to 0.7 (37 faces of 16 crystals), and five elements' mean surface energies within 21% of measurement; compounds' are untested."}, "notes": ["Those differ slightly, which adds to the error of any difference between the runs, and can by itself fail a check.", "The surface stress is rough: in our test on one face of a metal, it went from 0.8 to 1.9 N/m with the mesh and the thickness.", "The slab is bare and stoichiometric. A learned potential (PET-OMat) chose its cut and starting positions, from which r²SCAN relaxed it. A reconstruction may have been missed, and no other thickness was tried."], "values": {"surface_energy_J_per_m2": 1.23, "work_function_eV": 3.01, "tensile_surface_stress_averaged_over_directions_N_per_m": 0.3, "outer_atoms_move_out_from_slab_middle_A": {"La": {"least": -0.23, "greatest": 0.08}, "B": 0.07, "N": -0.13}}, "structure": {"cell": {"a": 3.632, "b": 6.418, "c": 11.003}, "sites": [["La", "2a", 0, 0, 0], ["La", "4j", 0.5, 0, 0.2993], ["B", "4h", 0, 0.1417, 0.5], ["N", "8l", 0, 0.2542, 0.3829]], "relaxed_in": "r²SCAN", "starting_structure": "a calculated one from the Materials Project", "slab": {"atoms": 54, "thickness_A": 10.9, "surface_cell": {"a": 6.42, "b": 11.0, "gamma": 90.0}}}, "ground_state": {"method": "r²SCAN", "program": "dft", "energy_above_hull_meV_per_atom": 0, "magnetic_order": "none"}, "notes_on_the_results": {"notes": ["The cut breaks 22.7 La–N (2.61 to 2.73 Å) and 19.8 La–La (3.63 to 3.84 Å) bonds per nm², besides 17.0 La–B (2.93 to 3.00 Å) contacts, for the two new faces together."]}, "run_times": {"this_property": ["The learned potential PET-OMat, first guess at the structure, which DFT may not use (9 atoms): 8 s on 4 vCPUs (Intel Xeon).", "The learned potential PET-OMat, screening and relaxations of candidate slabs, 4 runs (at most 112 atoms): from 45 s (1 face) to 3.8 min (14 faces) on 16 vCPUs, summing to 6.7 min.", "r²SCAN relaxation in a fixed cell, 4 runs (cell with vacuum): from 44 s (27 atoms, 60 k-points, 4 steps) to 79 s (27 atoms, 60 k-points, 6 steps) on 16 vCPUs (AMD EPYC), summing to 4.2 min.", "r²SCAN single point, 4 runs: from 19 s (9 atoms, 1,620 k-points) to 98 s (27 atoms, 135 k-points, cell with vacuum) on 16 vCPUs, summing to 3.5 min.", "r²SCAN single point, 2 runs: 87 s (9 atoms, 1,620 k-points) and 1.8 min (18 atoms, 864 k-points) on 4 vCPUs.", "r²SCAN single point, 2 runs (cell with vacuum): 38 s (27 atoms, 135 k-points) and 4.5 min (54 atoms, 72 k-points) on 16 vCPUs (AMD EPYC).", "Together these used 5.4 vCPU-hours.", "These runs were for 4 cuts of its faces together."]}}